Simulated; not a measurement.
{"formula": "MnAlSiO5", "space_group": "Pnnm", "property": "altermagnetism and spin splitting", "method": {"name": "r²SCAN+U (U = 1.7 eV on Mn)", "program": "dft", "known_error": "Its classing of a given order agreed with a second analysis for all 137 antiferromagnets in our tests, so it is as sure as the calculated order and structure."}, "notes": ["The remaining notes are on the crystal's structure and ground state.", "In our tests on oxides, the gap in r²SCAN with a U missed measured ones by 0.5 eV on average, and was about as often too wide as too narrow.", "r²SCAN+U can choose the wrong magnetic order, or give one to a crystal that really has none."], "values": {"is_altermagnet": false, "largest_spin_moment_within_a_sphere_μB": 3.26, "best_other_order_less_best_altermagnet_meV_per_magnetic_atom": -58}, "structure": {"cell": {"a": 8.027, "b": 8.114, "c": 5.65}, "sites": [["Mn", "4e", 0, 0, 0.2434], ["Al", "4g", 0.1233, 0.3637, 0], ["Si", "4g", 0.2511, 0.7444, 0], ["O", "4g", 0.0736, 0.1388, 0], ["O", "4g", 0.1052, 0.6012, 0], ["O", "4g", 0.4257, 0.6386, 0], ["O", "8h", 0.2489, 0.8557, 0.2382]], "relaxed_in": "r²SCAN+U (U = 1.7 eV on Mn)", "starting_structure": "a calculated one from the Materials Project"}, "ground_state": {"method": "r²SCAN+U", "program": "dft", "energy_above_hull_meV_per_atom": 0, "magnetic_order": "antiferromagnetic"}, "notes_on_the_results": {"notes": ["In the calculated order, spins are opposed in all of the Mn–Mn pairs at 2.75 Å and in all at 2.90 Å. The real crystal's pattern can be another.", "It isn't an altermagnet, since an inversion takes one spin's atoms to the other's, which makes the two spins' bands the same at every k-point. Of the orders that were searched, the best altermagnet lies 58 meV per Mn higher. That compares the best order of each sort on the structure and k-points of the search's rougher runs, and so leaves out what each gains by relaxing."]}}